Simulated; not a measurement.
{"formula": "Mn2Ni3IrGa2", "space_group": "P-4m2", "property": "magnetic ground state among collinear orders", "method": {"name": "r²SCAN", "program": "dft", "known_error": "On metals of V to Ni other than oxides and halides in our tests, it told rightly whether a magnet has a net moment or is an antiferromagnet in 82 of 96, made strong magnets' net moments 14% too large on average, and gave moments to 13 of 22 that have no magnetic order. Its competing phases and elements may have used any of our builds. Put on one zero, their energies agreed within 0.13 meV per atom in nine of ten, but about one magnetic run in fifty ended in another state."}, "notes": ["The moments are spins alone, and a site's is that within a sphere whose radius is about 0.4 of its atom's shortest bond.", "A label such as Ni1 counts that element's sites, in the structure's order.", "The values with spin–orbit coupling rest on a further run, with no atom moved and the spins started along c. All the others leave it out.", "Moments that are too large can reverse the polarisation's sign, as they do in iron.", "In our tests r²SCAN made most magnetic metals' net moments too large, a few by over half. A weak moment can be several times too large, and even a large one may not be real."], "caution": "Some of these results are doubtful; see the notes after them.", "values": {"magnetic_order": "ferromagnetic", "kind_of_order_is_decided_in_this_method": true, "net_moment_μB_per_formula_unit": 9.55, "magnetisation_T": 1.11, "site_moments_μB": {"Mn": 3.66, "Ni1": 0.61, "Ni2": 0.51, "Ni3": 0.77, "Ir": 0.38}, "spin_polarisation_at_fermi_level_percent": -23, "with_spin_orbit": {"sizes_of_spin_moments_μB": {"Mn": 3.65, "Ni": {"from": 0.5, "to": 0.77}, "Ir": 0.35}, "net_spin_moment_μB_per_formula_unit": 9.47}, "without_it_on_the_same_k_points": {"sizes_of_spin_moments_μB": {"Mn": 3.65, "Ni": {"from": 0.51, "to": 0.77}, "Ir": 0.37}, "net_spin_moment_μB_per_formula_unit": 9.52}, "list_of_orders": [{"order": "parallel spins", "energy_meV_per_magnetic_atom": 0}, {"order": "spins opposed in all of the Mn–Mn pairs at 4.05 Å, none at 4.24 Å and 1/3 at 5.86 Å", "energy_meV_per_magnetic_atom": 43}, {"order": "spins opposed in none of the Mn–Mn pairs at 4.05 Å, all at 4.24 Å and 1/3 at 5.86 Å", "energy_meV_per_magnetic_atom": 46}, {"order": "spins opposed in 1/4 of the Mn–Mn pairs at 4.05 Å, 1/4 at 4.24 Å and 1/3 at 5.86 Å", "energy_meV_per_magnetic_atom": 48}, {"order": "spins opposed in all of the Mn–Mn pairs at 4.05 Å, all at 4.24 Å and none at 5.86 Å", "energy_meV_per_magnetic_atom": 57}]}, "structure": {"cell": {"a": 4.137, "c": 5.876}, "sites": [["Mn", "2g", 0, 0.5, 0.2386], ["Ni", "1a", 0, 0, 0], ["Ni", "1b", 0.5, 0.5, 0], ["Ni", "1c", 0.5, 0.5, 0.5], ["Ir", "1d", 0, 0, 0.5], ["Ga", "2g", 0, 0.5, 0.7593]], "relaxed_in": "r²SCAN", "starting_structure": "a calculated one from the Open Quantum Materials Database"}, "ground_state": {"method": "r²SCAN", "program": "dft", "energy_above_hull_meV_per_atom": 0}, "notes_on_the_results": {"notes": ["By their coarse meshes of k-points, the list's energies can be several meV off.", "The polarisation is averaged over about 0.1 eV, and is negative since it favours the minority spin.", "This is the lowest state found from ten collinear starts. The list's distances and energies, per Mn or Ni atom, are from rougher runs with fewer k-points, on the structure relaxed from parallel spins. One opposed order ends in a cell of another shape, which differs from this one by a strain of up to 12%, and lies 27 meV per Mn or Ni atom above this state. That isn't a coupling of the spins. An order that turns over less often, as with two layers up and two down, or unevenly, as with one spin in four, lies closer to parallel spins, at +43 meV per Mn or Ni atom in the rougher runs, but isn't counted as the best other state. At least one more order whose period is longer than the shortest in its direction lies closer too, and isn't counted either. The list leaves out further states, from +57 up."]}}